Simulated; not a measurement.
{"formula": "Sc3Ir2Ga", "space_group": "P4/mmm", "property": "Bader charges", "method": {"name": "r²SCAN, with Bader's analysis of the density", "program": "our DFT code", "known_error": "In our tests on over 100 crystals, our DFT code's and VASP's mean charges of an element differed by 0.01 e in the median, and by about 0.3 e at most, in perchlorates, where our DFT code's match a calculation with all the electrons."}, "notes": ["Sites are numbered by element in the order of the structure's list, and are given only where an element's atoms differ by 0.05 e or more.", "A Bader charge is not an oxidation state: in a salt it's usually smaller, and in an alloy it also counts how the atoms share the space.", "Our own script averages the atoms' charges, and gives any maximum of the density on a bond between two like atoms of a non-metal or metalloid to those atoms.", "Electrons between the atoms, as in an electride, count as an atom's unless the density has a maximum there.", "The values leave out spin–orbit coupling."], "values": {"mean_charges_e": {"Sc": 1.58, "Ir": -1.8, "Ga": -1.14}, "charges_of_unlike_sites_e": {"Sc1": 1.65, "Sc2": 1.54}, "mean_basin_volumes_Å3": {"Sc": 10.2, "Ir": 25.0, "Ga": 22.9}}, "structure": {"cell": {"a": 3.24, "c": 9.852}, "sites": [["Sc", "1a", 0, 0, 0], ["Sc", "2g", 0, 0, 0.3241], ["Ir", "2h", 0.5, 0.5, 0.1657], ["Ga", "1d", 0.5, 0.5, 0.5]], "relaxed_in": "r²SCAN", "starting_structure": "a calculated one from the Alexandria database"}, "ground_state": {"method": "r²SCAN", "program": "our DFT code", "energy_above_hull_meV_per_atom": 6, "magnetic_order": "none"}, "run_times": {"this_property": ["Our DFT code, r²SCAN single point with Bader charges (6 atoms, 864 k-points): 14 s on 4 vCPUs (AMD EPYC)."]}}